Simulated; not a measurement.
{"material": "amorphous Mg₀.₆Hf₀.₄O₁.₄ on Si₃Ge", "family": "amorphous insulators on silicon, germanium and other cubic channels", "design": {"channel": "Si3Ge", "host": "Mg", "guest": "Hf", "share": 0.4, "nitrogen": 0}, "what": "one cell of amorphous Mg₀.₆Hf₀.₄O₁.₄", "formula": "Hf19Mg28O66", "method": "Quenched from the melt with the learned potential PET-MAD, which also gave the vibrations, and relaxed with its cell in r²SCAN (our DFT code). The gap with vibrations is from one snapshot, so its difference from the gap at rest is noisy. A gap is at Γ. It passes over one filled level for every 20 anions, and up to as many empty ones that are spread over fewer than ten atoms. The optical permittivity is from r²SCAN in VASP.", "check_against_measurements": {"summary": "This method failed its check, against internal photoemission from one group on 12 channels and photoemission from seven groups on silicon. Between channels, a change in the insulator's conduction edge over the channel's valence edge was 0.68 eV off (root mean square), where 0.5 was allowed and predicting no change gives 0.70. A change of insulator was 0.69 eV off for electrons, against 0.64, and 0.87 for holes, against 0.92. Without silica, both were about twice as far off as predicting no change. Against internal photoemission, the conduction edges of insulators other than silica lay 0.5 eV too low on silicon, on average, and 0.5 eV too high on germanium. Barriers for holes were 0.7 eV too high on average, and Al₂O₃'s and HfO₂'s on silicon 0.9 to 2.3 eV too high. Nine of the alloy channels weren't compared, SiGe among them. The channel's gap, which the barrier for electrons subtracts, is unchecked, as are the density, the permittivity and the bonds.", "properties": {}}, "caveats": ["By our own rule, a cell is partly crystallised if its cations' strongest Bragg peak is over half a perfect crystal's. Glassy ones have 0.15 to 0.4 of it, and some lie between.", "The hybrid's gaps of these glasses can miss those of real films by about 2 eV either way. Silica's is 9.9 eV against a measured 8.9 (Afanas'ev and Stesmans, 2000)."], "quench_ps": 13.8, "partly_crystallised": false, "density_g_cm3": 6.107, "optical_permittivity_zz": 3.437, "gap_ev": {"r2scan": 4.086, "hse06": 5.091, "dielectric_dependent_pbe0": 6.21, "dielectric_dependent_pbe0_with_vibrations": 6.016}, "cations": {"Hf": {"anions_around": 6.158, "median_bond_angstrom": 2.117}, "Mg": {"anions_around": 4.75, "median_bond_angstrom": 2.033}}, "largest_force_left_ev_angstrom": 0.033, "structure_from_learned_potential": {"lattice_angstrom": [[11.175, 0.0, 0.0], [0.0, 11.175, 0.0], [0.0, 0.0, 11.175]], "sites_fractional": [["O", 0.6791, 0.0219, 0.2688], ["O", 0.8241, 0.1598, 0.9523], ["O", 0.2349, 0.2482, 0.9441], ["Hf", 0.5349, 0.1961, 0.6819], ["O", 0.6139, 0.3051, 0.1892], ["Mg", 0.2942, 0.937, 0.2726], ["Mg", 0.7663, 0.7937, 0.8469], ["O", 0.2207, 0.3905, 0.7478], ["Mg", 0.7423, 0.3787, 0.274], ["Mg", 0.3411, 0.9805, 0.6587], ["Mg", 0.6055, 0.9944, 0.9262], ["O", 0.3633, 0.2636, 0.1233], ["O", 0.0238, 0.4624, 0.6372], ["O", 0.8596, 0.3542, 0.4386], ["O", 0.3557, 0.6094, 0.7365], ["Mg", 0.103, 0.0675, 0.4437], ["Hf", 0.1653, 0.4263, 0.9166], ["Mg", 0.8381, 0.5586, 0.0521], ["O", 0.2408, 0.9421, 0.8129], ["Mg", 0.6577, 0.4462, 0.8548], ["O", 0.6372, 0.4641, 0.3952], ["Hf", 0.0612, 0.278, 0.6792], ["Hf", 0.0869, 0.8072, 0.4944], ["Hf", 0.1813, 0.57, 0.66], ["O", 0.5186, 0.3337, 0.8111], ["O", 0.4268, 0.1259, 0.342], ["O", 0.0847, 0.1092, 0.7544], ["O", 0.0055, 0.3328, 0.8521], ["Hf", 0.0625, 0.93, 0.7391], ["O", 0.7002, 0.953, 0.5155], ["O", 0.862, 0.2442, 0.1957], ["O", 0.053, 0.8767, 0.9288], ["Hf", 0.7318, 0.8591, 0.1691], ["O", 0.8221, 0.7112, 0.1453], ["O", 0.3906, 0.1312, 0.7742], ["O", 0.8214, 0.6, 0.4946], ["Mg", 0.026, 0.6951, 0.9486], ["O", 0.7758, 0.4585, 0.7273], ["Hf", 0.2026, 0.1831, 0.1184], ["O", 0.1019, 0.718, 0.1078], ["O", 0.8655, 0.6549, 0.893], ["Hf", 0.5588, 0.0081, 0.4097], ["O", 0.94, 0.1251, 0.3987], ["O", 0.3651, 0.384, 0.3406], ["O", 0.2282, 0.5322, 0.2172], ["Mg", 0.2998, 0.7734, 0.7835], ["Mg", 0.8153, 0.1219, 0.7759], ["Hf", 0.7911, 0.7931, 0.5086], ["Hf", 0.7333, 0.4429, 0.5587], ["O", 0.436, 0.8292, 0.6752], ["O", 0.9013, 0.211, 0.6558], ["O", 0.7547, 0.9193, 0.997], ["Mg", 0.2246, 0.8974, 0.9885], ["O", 0.1675, 0.9616, 0.5738], ["Hf", 0.3153, 0.2422, 0.4295], ["Mg", 0.4235, 0.2365, 0.9376], ["O", 0.9342, 0.7706, 0.3769], ["O", 0.4186, 0.6233, 0.3959], ["Mg", 0.9779, 0.5143, 0.4757], ["Mg", 0.3925, 0.4287, 0.7094], ["O", 0.5879, 0.8315, 0.8508], ["O", 0.1648, 0.2206, 0.5356], ["Mg", 0.6859, 0.2441, 0.0445], ["O", 0.1475, 0.7579, 0.6795], ["Mg", 0.5017, 0.1786, 0.1833], ["Hf", 0.0005, 0.285, 0.3177], ["O", 0.4853, 0.0502, 0.5723], ["O", 0.4612, 0.6042, 0.1407], ["O", 0.7735, 0.3954, 0.9901], ["O", 0.6705, 0.2646, 0.5715], ["O", 0.0769, 0.3221, 0.1495], ["Mg", 0.8136, 0.6374, 0.3079], ["O", 0.1701, 0.1785, 0.3096], ["Hf", 0.4733, 0.4727, 0.4624], ["O", 0.8758, 0.4938, 0.2291], ["Mg", 0.597, 0.9241, 0.6745], ["O", 0.0396, 0.1315, 0.0304], ["O", 0.2995, 0.4863, 0.5483], ["Mg", 0.3842, 0.4348, 0.163], ["O", 0.3256, 0.7798, 0.2137], ["O", 0.3011, 0.4936, 0.0016], ["O", 0.4479, 0.8863, 0.3662], ["Mg", 0.2343, 0.5304, 0.3877], ["Mg", 0.8203, 0.1927, 0.5116], ["O", 0.4288, 0.2997, 0.5614], ["O", 0.1332, 0.9073, 0.347], ["Hf", 0.9227, 0.9995, 0.9861], ["O", 0.0826, 0.4309, 0.3672], ["Mg", 0.8421, 0.0828, 0.2607], ["O", 0.6809, 0.763, 0.3422], ["O", 0.0073, 0.4865, 0.018], ["O", 0.5672, 0.8194, 0.1232], ["O", 0.1221, 0.6325, 0.4856], ["O", 0.9442, 0.8572, 0.5943], ["Mg", 0.9278, 0.5111, 0.7961], ["Hf", 0.4899, 0.7301, 0.2719], ["Mg", 0.233, 0.1174, 0.8346], ["Hf", 0.5332, 0.6783, 0.7228], ["O", 0.9079, 0.9511, 0.1674], ["Hf", 0.936, 0.2997, 0.0206], ["O", 0.3325, 0.7607, 0.9575], ["O", 0.5492, 0.1341, 0.014], ["Mg", 0.0182, 0.8239, 0.2267], ["O", 0.5598, 0.52, 0.619], ["O", 0.2549, 0.0129, 0.1152], ["O", 0.1089, 0.5825, 0.8339], ["Mg", 0.5128, 0.7195, 0.9873], ["Hf", 0.275, 0.6547, 0.0983], ["O", 0.8871, 0.9611, 0.8041], ["O", 0.6466, 0.0744, 0.7631], ["Mg", 0.057, 0.503, 0.1907], ["O", 0.5768, 0.5988, 0.8745], ["O", 0.6938, 0.7572, 0.6583]]}, "structure_after_r2scan": {"lattice_angstrom": [[10.968, 0.136, 0.107], [0.136, 11.191, -0.133], [0.107, -0.133, 11.365]], "sites_fractional": [["O", 0.6716, 0.0228, 0.2628], ["O", 0.8219, 0.1633, 0.9505], ["O", 0.2332, 0.2499, 0.95], ["Hf", 0.5293, 0.1946, 0.6799], ["O", 0.594, 0.3229, 0.1719], ["Mg", 0.2914, 0.9343, 0.2639], ["Mg", 0.7711, 0.7971, 0.8426], ["O", 0.2255, 0.3883, 0.7506], ["Mg", 0.7303, 0.3802, 0.2625], ["Mg", 0.3352, 0.9784, 0.6618], ["Mg", 0.6172, 0.0036, 0.917], ["O", 0.3648, 0.2518, 0.1269], ["O", 0.0236, 0.459, 0.6439], ["O", 0.8648, 0.351, 0.4457], ["O", 0.3538, 0.6055, 0.7304], ["Mg", 0.1076, 0.0641, 0.4427], ["Hf", 0.1685, 0.4283, 0.919], ["Mg", 0.84, 0.5619, 0.053], ["O", 0.238, 0.9364, 0.8165], ["Mg", 0.6558, 0.4501, 0.8525], ["O", 0.6327, 0.4516, 0.3953], ["Hf", 0.0677, 0.2747, 0.6847], ["Hf", 0.0885, 0.8045, 0.4924], ["Hf", 0.1777, 0.5695, 0.6626], ["O", 0.5185, 0.3338, 0.8106], ["O", 0.4361, 0.143, 0.3492], ["O", 0.0865, 0.1088, 0.7576], ["O", 0.0072, 0.3364, 0.8577], ["Hf", 0.0594, 0.9286, 0.7373], ["O", 0.6991, 0.9509, 0.5104], ["O", 0.8496, 0.2428, 0.1988], ["O", 0.0433, 0.8772, 0.9179], ["Hf", 0.7418, 0.8547, 0.169], ["O", 0.8588, 0.7165, 0.1512], ["O", 0.3872, 0.1303, 0.7799], ["O", 0.8192, 0.596, 0.4896], ["Mg", 0.0251, 0.6985, 0.9516], ["O", 0.772, 0.462, 0.7224], ["Hf", 0.2029, 0.1812, 0.1214], ["O", 0.1247, 0.7546, 0.0836], ["O", 0.8623, 0.6541, 0.8968], ["Hf", 0.5541, 0.0125, 0.4113], ["O", 0.9389, 0.12, 0.3964], ["O", 0.3583, 0.3993, 0.3342], ["O", 0.1761, 0.5989, 0.2392], ["Mg", 0.2968, 0.7691, 0.7864], ["Mg", 0.8174, 0.127, 0.7753], ["Hf", 0.7928, 0.792, 0.5068], ["Hf", 0.7296, 0.4393, 0.5561], ["O", 0.4345, 0.8257, 0.6768], ["O", 0.9049, 0.2132, 0.6577], ["O", 0.755, 0.9185, 0.0011], ["Mg", 0.2154, 0.8814, 0.9955], ["O", 0.1655, 0.9579, 0.5741], ["Hf", 0.3099, 0.2587, 0.4287], ["Mg", 0.4221, 0.2325, 0.9351], ["O", 0.9383, 0.7708, 0.3791], ["O", 0.4213, 0.6427, 0.4109], ["Mg", 0.9789, 0.5047, 0.4846], ["Mg", 0.3956, 0.4273, 0.7038], ["O", 0.5919, 0.8433, 0.846], ["O", 0.1632, 0.2179, 0.5352], ["Mg", 0.681, 0.2529, 0.0348], ["O", 0.1455, 0.7567, 0.6812], ["Mg", 0.5096, 0.1686, 0.1828], ["Hf", 0.9947, 0.2797, 0.3201], ["O", 0.4811, 0.0457, 0.5761], ["O", 0.4566, 0.5847, 0.1705], ["O", 0.7725, 0.4002, 0.9876], ["O", 0.6704, 0.2619, 0.5734], ["O", 0.069, 0.3177, 0.1546], ["Mg", 0.8257, 0.6378, 0.3093], ["O", 0.1714, 0.1757, 0.3096], ["Hf", 0.4661, 0.485, 0.4588], ["O", 0.8653, 0.4893, 0.2256], ["Mg", 0.5959, 0.9241, 0.6735], ["O", 0.04, 0.1321, 0.026], ["O", 0.2912, 0.4788, 0.5416], ["Mg", 0.4294, 0.412, 0.1643], ["O", 0.3484, 0.7881, 0.1964], ["O", 0.2957, 0.4815, 0.0271], ["O", 0.4472, 0.8929, 0.3606], ["Mg", 0.2238, 0.5345, 0.3849], ["Mg", 0.8243, 0.1893, 0.5165], ["O", 0.427, 0.2982, 0.5598], ["O", 0.137, 0.902, 0.3474], ["Hf", 0.9214, 0.0007, 0.9857], ["O", 0.0853, 0.4215, 0.3676], ["Mg", 0.8385, 0.0815, 0.2606], ["O", 0.6871, 0.7618, 0.3368], ["O", 0.0126, 0.4893, 0.0256], ["O", 0.5888, 0.7859, 0.1195], ["O", 0.1126, 0.6276, 0.4961], ["O", 0.9421, 0.8555, 0.5941], ["Mg", 0.924, 0.51, 0.7964], ["Hf", 0.4975, 0.7277, 0.2734], ["Mg", 0.228, 0.1083, 0.8509], ["Hf", 0.5342, 0.6769, 0.7167], ["O", 0.9129, 0.9536, 0.1644], ["Hf", 0.9366, 0.2991, 0.0208], ["O", 0.3381, 0.7491, 0.9553], ["O", 0.5537, 0.1353, 0.0116], ["Mg", 0.0244, 0.814, 0.2223], ["O", 0.5548, 0.5178, 0.6147], ["O", 0.2544, 0.0108, 0.1094], ["O", 0.1096, 0.5827, 0.8374], ["Mg", 0.5174, 0.741, 0.9711], ["Hf", 0.2822, 0.6502, 0.1061], ["O", 0.8795, 0.9632, 0.8021], ["O", 0.6484, 0.0784, 0.7575], ["Mg", 0.0493, 0.494, 0.1965], ["O", 0.575, 0.6061, 0.8679], ["O", 0.6937, 0.7555, 0.6534]]}, "run_times": ["r²SCAN and HSE06 on the channel's crystal in our DFT code (8 atoms): 120 s on 16 vCPUs (Intel Xeon).", "melt, quench and vibrations of the glass with PET-MAD, 6 runs (113 atoms): 3,678 to 3,972 s each on 4 vCPUs (AMD EPYC).", "r²SCAN relaxation of the glass in our DFT code, 6 runs (113 atoms): 161 to 482 s each on 16 vCPUs (AMD EPYC, Intel Xeon).", "levels of the glass in our DFT code, once with HSE06 and twice with dielectric-dependent PBE0, 6 runs (113 atoms): 420 to 601 s each on 16 vCPUs (AMD EPYC).", "melt and quench of the insulator on the channel with PET-MAD, 10 runs (236 atoms): 1,107 to 2,541 s each on 16 vCPUs (AMD EPYC).", "r²SCAN relaxation of the stack in our DFT code, 10 runs (236 atoms): 178 to 485 s each on 16 vCPUs (AMD EPYC, Intel Xeon)."]}